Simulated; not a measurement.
{"formula": "PbCu2(TeO3)2Cl2", "space_group": "P2_1", "property": "effective masses", "method": {"name": "r²SCAN without spin–orbit coupling or phonons, as the bare bands' conductivity masses, averaged over each edge's carriers at 300 K", "program": "The DFT code and BoltzTraP2 26.3.1", "known_error": "We have no test on magnets or on bands as narrow as its electrons' and holes', whose masses depend strongly on the functional, and whose real carriers often hop as small polarons."}, "notes": ["A carrier's mass is the harmonic mean over directions.", "The distance to the next band is the least at one k-point, among the states within 0.1 eV of the edge.", "The moments are held in their order, which a real crystal may have lost at 300 K. Another order, even of nearly the same energy, can halve or double a heavy mass.", "The remaining notes are on the crystal's structure and ground state.", "r²SCAN can choose the wrong magnetic order, or give one to a crystal that really has none."], "caution": "Some of these results are doubtful; see the notes after them.", "structure": {"cell": {"a": 7.265, "b": 7.304, "c": 8.318, "beta": 96.57}, "sites": [["Pb", "2a", 0.1268, 0, 0.059], ["Cu", "2a", 0.3182, 0.0065, 0.5882], ["Cu", "2a", 0.3606, 0.4879, 0.0876], ["Te", "2a", 0.1278, 0.3555, 0.3868], ["Te", "2a", 0.3536, 0.6295, 0.7682], ["Cl", "2a", 0.1007, 0.2379, 0.7712], ["Cl", "2a", 0.4514, 0.7234, 0.3803], ["O", "2a", 0.1308, 0.819, 0.6262], ["O", "2a", 0.1461, 0.3694, 0.1619], ["O", "2a", 0.1884, 0.1059, 0.3935], ["O", "2a", 0.2027, 0.652, 0.9414], ["O", "2a", 0.4593, 0.8688, 0.7593], ["O", "2a", 0.4629, 0.0536, 0.0609]], "relaxed_in": "r²SCAN", "starting_structure": "a calculated one from the Materials Project"}, "values": {"electron_mass_mₑ": 8.1, "electron_masses_by_direction_mₑ": {"along c": 5.7, "normal to the bc plane": 10, "along b": 10}, "electron_density_of_states_mass_mₑ": 5.5, "effective_density_of_conduction_states_at_300_K_per_cm3": 3.2e+20, "distance_to_the_next_conduction_band_of_its_spin_eV": 0.0, "hole_mass_mₑ": 32, "hole_masses_by_direction_mₑ": {"at 9° from c": 22, "along b": 34, "at 9° from the normal to the bc plane": 48}, "hole_density_of_states_mass_mₑ": 11, "effective_density_of_valence_states_at_300_K_per_cm3": 9.5e+20, "distance_to_the_next_valence_band_of_its_spin_eV": 0.0}, "ground_state": {"method": "r²SCAN", "program": "dft", "energy_above_hull_meV_per_atom": 0, "magnetic_order": "antiferromagnetic"}, "notes_on_the_results": {"notes": ["The gap of these bands, 1.40 eV, is well under HSE06's, 3.33, but HSE06 can overstate the gaps of such compounds, so either may be the nearer.", "The magnetic cell is twice as large as the crystal's primitive cell. That folds the bands, so the next band can be the same one, brought from another wavevector.", "The remaining notes are on the crystal's structure and ground state.", "Without a U, the gap in r²SCAN of a compound with moments on an open d shell can be several times too narrow."]}, "run_times": {"this_property": ["r²SCAN single point with band energies, 7 runs (52 atoms, 48 k-points, spin-polarised): from 2.6 min (bands at 22 k-points) to 10 min (bands at 160 k-points) on 16 vCPUs (AMD EPYC), summing to 50 min.", "BoltzTraP2, band interpolation and Boltzmann transport (52 atoms, 24 bands, 207 irreducible k-points): 7 s on 4 vCPUs (Intel Xeon).", "Together these used 13 vCPU-hours."]}}